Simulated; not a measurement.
{"formula": "CoTiWO6", "space_group": "P-31c", "property": "magnetic ordering temperature, exchange couplings and magnons", "method": {"name": "r²SCAN+U (U = 2.3 eV on Co, 1.4 eV on Ti and 3 eV on W) fit to collinear orders' energies, with a classical Monte Carlo", "program": "The DFT code and UppASD 6.0.2", "known_error": "On oxides and fluorides with a U it was mostly too low, and came within a quarter of the measured ordering temperature for 7 of 9 in our first test but only 1 of 11 in a second, where it gave 0.1 to 2 times the measured one, and it was far too high for a ferromagnetic iodide."}, "notes": ["These values belong to the calculated collinear order, which may well not be the real one, and another order would have others.", "The couplings are from the energies of collinear orders, with the relaxed crystal held. 11 runs were made, in cells of up to 36 atoms. The k-meshes have 24 to 48 points.", "The model leaves out anisotropy, which can hold a collinear order against a small gain.", "The Curie–Weiss temperature is much rougher than an ordering temperature, and can have the wrong sign where couplings compete.", "A coupling's neighbours are the number of such pairs that an atom of its first site has, on average.", "With the same couplings, quantum spins S would have mean-field and Curie–Weiss temperatures (S + 1)/S times as large as these classical ones.", "With a U the couplings and magnons may still be too strong. Classical spins order too low, which can hide that in the temperature.", "The values leave out spin–orbit coupling.", "The remaining notes are on the crystal's structure and ground state.", "In our tests on oxides, the gap in r²SCAN with a U missed measured ones by 0.5 eV on average, and was about as often too wide as too narrow.", "r²SCAN+U can choose the wrong magnetic order, or give one to a crystal that really has none."], "caution": "Some of these results are doubtful; see the notes after them.", "values": {"neel_temperature_K": null, "mean_field_temperature_K": null, "curie_weiss_temperature_K": -30, "model_keeps_the_order": false, "magnon_bandwidth_meV": null, "mean_spins_with_what_they_induce_μB": {"Co": 3.0}, "chief_couplings": [{"pair": "Co–Co", "distance_Å": 4.45, "neighbours": 2, "spins": "opposed", "J_meV": -0.12}, {"pair": "Co–Co", "distance_Å": 5.06, "neighbours": 6, "spins": "parallel", "J_meV": -0.27}, {"pair": "Co–Co", "distance_Å": 6.73, "neighbours": 6, "spins": "opposed", "J_meV": -0.97}, {"pair": "Co–Co", "distance_Å": 8.89, "neighbours": 2, "spins": "parallel", "J_meV": -0.01}]}, "structure": {"cell": {"a": 5.055, "c": 8.893}, "sites": [["Co", "2b", 0, 0, 0], ["Ti", "2c", "1/3", "2/3", 0.25], ["W", "2d", "2/3", "1/3", 0.25], ["O", "12i", 0.0061, 0.3565, 0.6333]], "relaxed_in": "r²SCAN+U (U = 2.3 eV on Co, 1.4 eV on Ti and 3 eV on W)", "starting_structure": "a calculated one from the Alexandria database"}, "ground_state": {"method": "r²SCAN+U", "program": "dft", "energy_above_hull_meV_per_atom": 79, "magnetic_order": "antiferromagnetic"}, "notes_on_the_results": {"notes": ["They are fitted to E = −Σ J e·e over pairs of unit vectors, so a positive J favours parallel spins. There are 4 couplings, out to 8.9 Å, which take in those of longer bonds. The fit has no separate term for 2 bonds within that reach, the shortest at 6.73 Å, so their couplings are either missing or taken in by others. The fit misses the energies by 0.01 meV per spin, where those energies span 6.1 meV per spin.", "All of one atom's couplings add up to: Co +4.39 meV. In such a sum each counts as positive where it favours this order. In the model, parallel spins lie 6.1 meV per spin above this order, with the structure held.", "Cooled in UppASD, the model ends in a spiral or canted state, 1.1 meV per spin below this order. That gain is 32.8% of the cooled state's energy. In that state the Co–Co pairs at 4.45 Å that are opposed in this order have a mean cosine of +0.50, and the Co–Co pairs at 5.06 Å that are parallel in this order have a mean cosine of −0.50.", "In a classical Monte Carlo (UppASD) the cooled state orders at 19 K, against 25 K in mean field. Since that state isn't the collinear order that was calculated, neither of its temperatures is given as a value."]}, "run_times": {"this_property": ["r²SCAN+U single point, 2 runs (18 atoms, 48 k-points, spin-polarised): 11 s each on 4 vCPUs (AMD EPYC).", "r²SCAN+U single point, 9 runs (36 atoms, spin-polarised): from 13 s (48 k-points) to 22 s (24 k-points) on 16 vCPUs (AMD EPYC), summing to 2.6 min.", "UppASD, classical Heisenberg Monte Carlo temperature scan with the model's ground state (2 spins and 16 couplings per cell, supercells of some thousands of spins): 29 s on 16 vCPUs (AMD EPYC).", "Together these used 51 vCPU-minutes."]}}